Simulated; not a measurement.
{"formula": "Ge3Te4", "space_group": "C2/m", "property": "relaxed structure and formation energy", "method": {"name": "r²SCAN+rVV10", "program": "dft"}, "notes": ["A learned potential took the relaxation's first steps, and DFT finished it. No distortion of lower symmetry was looked for, except any that an order of spins or orbitals brings, so the crystal may be unstable against one.", "The values with spin–orbit coupling rest on a further run, with no atom moved. All the others leave it out.", "The hull is built from a list of measured and predicted phases of these elements, in the same method. Most of those were relaxed by a learned potential and then loosely by DFT, which in a few left the potential's cell as it was.", "The states at the Fermi level are averaged over about 0.1 eV.", "A label such as Ge1 counts that element's sites, in the structure's order.", "The formation energy is relative to diamond Ge and trigonal Te."], "values": {"formation_energy_eV_per_atom": 0.006, "energy_above_hull_meV_per_atom": 65, "cohesive_energy_eV_per_atom": 3.16, "band_gap_eV": 0.0, "states_at_fermi_level_per_eV_per_atom": 0.35, "unenhanced_sommerfeld_coefficient_mJ_per_K2_per_mol_of_atoms": 0.82, "density_g_per_cm3": 6.26, "volume_Å3_per_atom": 27.62, "magnetic_order": "none", "formation_energy_with_spin_orbit_eV_per_atom": 0.007, "band_gap_with_spin_orbit_eV": 0.0, "states_at_fermi_level_with_spin_orbit_per_eV_per_atom": 0.36, "dimensions_of_bonding": 3, "is_polar": false, "nearest_neighbours_Å": {"Ge–Te": 2.81}, "neighbours": {"Ge1": "6 Te (4 at 2.89 and 2 at 2.92 Å) [GeTe₆ octahedron, angles 87 to 93°]", "Ge2": "6 Te at 2.81 to 3.02 Å [GeTe₆ octahedron, angles 83 to 97°]", "Te1": "4 Ge (2 at 2.81, 1 at 2.82 and 1 at 2.92 Å)", "Te2": "5 Ge (2 at 2.89, 2 at 2.99 and 1 at 3.02 Å)"}, "shortest_distances_of_other_pairs_Å": {"Ge–Ge": 3.49}, "lowest_mixture_of_other_formulas": [{"formula": "GeTe", "space_group": "R-3m", "share_of_atoms": 0.857, "formation_energy_eV_per_atom": -0.069, "structure_is_from": "Alexandria"}, {"formula": "Te", "share_of_atoms": 0.143}], "energy_above_that_mixture_meV_per_atom": 65}, "structure": {"cell": {"a": 15.542, "b": 3.969, "c": 7.055, "beta": 117.31}, "sites": [["Ge", "2a", 0, 0, 0], ["Ge", "4i", 0.2523, 0, 0.2259], ["Te", "4i", 0.1224, 0, 0.7858], ["Te", "4i", 0.3742, 0, 0.7051]], "relaxed_in": "r²SCAN+rVV10", "before_relaxation": {"source": "a calculated one from the Alexandria database", "space_group": "C2/m", "cell": {"a": 15.683, "b": 4.023, "c": 7.122, "beta": 116.84}, "sites": [["Ge", "2a", 0, 0, 0], ["Ge", "4i", 0.2497, 0, 0.223], ["Te", "4i", 0.1238, 0, 0.7856], ["Te", "4i", 0.3744, 0, 0.7036]]}}, "notes_on_the_results": {"notes": ["Through its 6 Te, Ge1 shares faces with 2 Ge, edges with 2 Ge, and corners with 12 Ge (Ge–Te–Ge 128 to 132°). Through its 6 Te, Ge2 shares a face with 1 Ge, edges with 6 Ge, and corners with 6 Ge (Ge–Te–Ge 128 to 132°).", "Another structure of this formula, one from Alexandria in space group R-3m, whose strongest bonds, judged by their lengths, form layers, lies 36 meV per atom below the crystal. That structure has a formation energy of −0.030 eV per atom and 27.4 Å³ per atom, and is listed with 7 atoms in its primitive cell. On its own mesh of k-points, that structure's gap is zero in r²SCAN+rVV10.", "No moments survive from a start with parallel spins."], "on_the_method": {"known_error": "On compounds with a large volume per atom in our tests, it missed measured formation enthalpies by 0.06 eV per atom and volumes by 1.7% on average. Its competing phases and elements may have used any of our builds. Put on one zero, their energies agreed within 0.13 meV per atom in nine of ten, but about one magnetic run in fifty ended in another state."}}, "run_times": {"relaxation_and_ground_state": ["The learned potential PET-MAD, first guess at the structure, which DFT may not use (7 atoms): 13 s on 4 vCPUs (AMD EPYC).", "r²SCAN+rVV10 single point, 2 runs (7 atoms): 10 s (160 k-points, light settings) and 13 s (48 k-points, spin-polarised) on 4 vCPUs (AMD EPYC).", "r²SCAN+rVV10 single point, 2 runs (7 atoms): 7 s (160 k-points, spin-polarised, light settings) and 11 s (480 k-points) on 16 vCPUs (AMD EPYC).", "r²SCAN+rVV10 relaxation (7 atoms, 192 k-points, 8 steps): 14 s on 16 vCPUs (AMD EPYC).", "r²SCAN+rVV10 single point with band energies (7 atoms, 240 k-points, bands at 296 k-points): 12 s on 16 vCPUs (AMD EPYC).", "r²SCAN+rVV10 single point with density of states (7 atoms, 108 k-points, 864-point k-mesh for the density of states): 8 s on 16 vCPUs (AMD EPYC).", "r²SCAN+rVV10+SOC single point with density of states (7 atoms, 108 k-points, 864-point k-mesh for the density of states): 29 s on 16 vCPUs (AMD EPYC).", "Together these used 24 vCPU-minutes."]}}